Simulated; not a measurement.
{"formula": "Cu2HgSiS4", "space_group": "I-42m", "property": "thermal expansion", "method": {"name": "the quasi-harmonic approximation to first order (Grüneisen's relation), by finite displacements in r²SCAN", "program": "The DFT code for the forces and stresses, with our own scripts for the phonons and their sums", "known_error": "In our test of r²SCAN on 31 insulators without moments, mostly simple and all bonded in three dimensions, the mean coefficient near 300 K was typically 9% from the measured one, and nine in ten were within 20%, while the seven whose axes were compared, all uniaxial, were typically 1 × 10⁻⁶/K off along an axis and 4 at worst, which a crystal that expands more may exceed."}, "notes": ["The phonons are frozen waves at 3 special wavevectors, in supercells of up to 32 atoms, with the crystal pulled and pushed by up to 0.8%.", "The modes and the stiffness are kept as at 0 K, so above 300 K a real crystal's coefficient usually rises further than these do.", "The full quasi-harmonic approximation, which lets the crystal soften as it swells, tends to overshoot in insulators. Here the full approximation takes each frequency as a straight line in the strain. In our test on seven cubic crystals, a fifth to a third of its rise over the first-order value came from that simplification.", "The listed modes are at the volume of 0 K, and their Grüneisen parameters are for pressure from all sides. A single mode's is less sure than a group's, above all at a low frequency.", "Left out are defects, melting and other changes of phase, and any anharmonicity beyond the modes' shift with strain.", "A mean coefficient is over the directions, and at one temperature unless a range is named. The bulk moduli are Reuss's bound. Those at 0 and 300 K are the static lattice's at those temperatures' volumes, so they have only the softening that comes from swelling. The modes are grouped by frequency, and their Grüneisen parameters are weighted by heat capacity. Those, the thermal pressures and any compliances are at the volume of 0 K with zero-point motion, and the mean coefficient is the thermal pressure over three times the modulus there.", "Wavevectors q are in the reciprocal axes of the conventional cell.", "The values leave out spin–orbit coupling.", "The remaining notes are on the crystal's structure and ground state.", "r²SCAN puts Cu's and Ag's filled d levels too high, so such a compound's gap is typically 0.6 to 1.1 eV too narrow, and can close."], "values": {"mean_linear_expansion_at_300_K_1e-6_per_K": 10.2, "expansion_by_axis_at_300_K_1e-6_per_K": {"a": 10.9, "b": 10.9, "c": 8.7}, "thermal_pressure_by_axis_at_300_K_MPa_per_K": {"a": 2.5, "b": 2.5, "c": 2.3}, "compliances_at_0_K_per_TPa": {"S11 + S12": 11.1, "S13": -7.35, "S33": 19.9}, "mean_linear_expansion_by_temperature_1e-6_per_K": {"100 K": 5.2, "200 K": 8.8, "300 K": 10.2, "400 K": 10.7, "500 K": 11.0, "700 K": 11.3, "1000 K": 11.4, "1300 K": 11.5}, "mean_linear_expansion_from_300_to_1000_K_1e-6_per_K": 11.1, "fully_quasi_harmonic_expansion_at_300_K_1e-6_per_K": 10.7, "mean_gruneisen_parameter_at_300_K": 1.25, "mean_frequency_by_third_of_the_modes_cm-1": {"lowest": 67, "middle": 206, "highest": 375}, "gruneisen_parameter_by_third_of_the_modes": {"lowest": 0.6, "middle": 2.0, "highest": 1.3}, "part_of_mean_expansion_by_third_of_the_modes_1e-6_per_K": {"lowest": 1.6, "middle": 5.5, "highest": 3.0}, "thermal_pressure_at_300_K_MPa_per_K": 2.4, "zero_point_swelling_percent_of_volume": 0.61, "volume_at_300_K_Å3_per_atom": 19.42, "density_at_300_K_g_per_cm3": 5.17, "static_bulk_modulus_GPa": 81, "bulk_modulus_at_0_K_GPa": 78, "bulk_modulus_at_300_K_GPa": 77, "heat_capacity_at_constant_pressure_at_300_K_J_per_K_mol_atoms": 22.5, "specific_heat_at_300_K_J_per_g_K": 0.372, "calculated_wavevectors": [{"at": "q = (0, 0, 1/2)", "percent_of_zone": 25.0, "modes_as_cm-1_and_gruneisen_parameter": [[32, -0.9], [32, -0.9], [42, 1.1], [55, -0.4], [55, -0.4], [76, 0.7], [85, 1.7], [110, 1.9], [110, 1.9], [168, 2.1], [176, 2.27], [176, 2.27], [249, 1.85], [249, 1.85], [265, 2.09], [273, 1.59], [273, 1.59], [280, 1.26], [290, 0.87], [297, 1.69], [375, 1.24], [471, 1.24], [471, 1.24], [518, 1.2]]}, {"at": "q = (1/2, 0, 0)", "percent_of_zone": 50.0, "modes_as_cm-1_and_gruneisen_parameter": [[35, -0.2], [46, 0.3], [52, 0.4], [71, 0.2], [78, 0.8], [86, 0.9], [99, 1.6], [101, 2.0], [114, 2.2], [176, 2.1], [184, 2.01], [185, 1.46], [217, 2.07], [243, 1.65], [255, 2.37], [275, 1.54], [285, 1.42], [289, 1.67], [290, 1.61], [297, 0.95], [371, 1.24], [474, 1.25], [494, 1.13], [499, 1.25]]}, {"at": "q = (1/2, 1/2, 1/2)", "percent_of_zone": 25.0, "modes_as_cm-1_and_gruneisen_parameter": [[40, -0.4], [40, -0.4], [42, 0.7], [54, -1.0], [67, 0.6], [87, 1.2], [87, 1.2], [101, 1.0], [127, 2.4], [186, 2.33], [187, 1.38], [187, 1.38], [235, 1.73], [235, 1.73], [236, 2.91], [263, 2.32], [264, 1.32], [296, 1.0], [304, 1.45], [304, 1.45], [378, 1.26], [476, 1.2], [476, 1.2], [522, 1.16]]}]}, "measured": ["Measured on Cu2HgSiS4 (orthorhombic, Pmn21): density 5.2271 g/cm³ (X-ray density).", "Measured on Cu2HgSiS4 (wurtz-stannite, Pmn21): density 5.218 g/cm³ (300 K, X-ray)."], "structure": {"cell": {"a": 5.467, "c": 10.276}, "sites": [["Cu", "4d", 0, 0.5, 0.25], ["Hg", "2a", 0, 0, 0], ["Si", "2b", 0, 0, 0.5], ["S", "8i", 0.2167, 0.2167, 0.3692]], "relaxed_in": "r²SCAN", "starting_structure": "a calculated one from the Alexandria database"}, "ground_state": {"method": "r²SCAN", "program": "dft", "energy_above_hull_meV_per_atom": 0, "magnetic_order": "none"}, "notes_on_the_results": {"notes": ["As a check, a set that samples the zone more coarsely (2 special wavevectors, in supercells of up to 16 atoms) gives a mean coefficient of 10.0 × 10⁻⁶/K and a mean Grüneisen parameter of 1.24, both at 300 K. Along an axis the two sets' coefficients differ by up to 0.2 × 10⁻⁶/K. Both sets were chosen by the learned potentials PET-OMAD and PET-MAD, which give 8.4 and 9.7 × 10⁻⁶/K for the mean coefficient at 300 K, on structures that the potentials relaxed and DFT didn't.", "In the coarser set of wavevectors, the Grüneisen parameters of the groups of modes differ by up to 0.04, and their mean frequencies by up to 1%.", "Modes with a negative Grüneisen parameter cancel 4% of what the rest adds to the mean coefficient. In the coarser set that share is 4%.", "In DFT the crystal has no imaginary mode at the wavevectors that were calculated for these numbers, near the volume that zero-point motion gives it. It is stable throughout the zone in the learned potentials PET-OMAD, PET-MAD and PET-OMat, on structures that the potentials relaxed and DFT didn't.", "A separate calculation of its harmonic spectrum, by frozen waves, found no imaginary mode at its own wavevectors."]}, "run_times": {"this_property": ["The learned potential PET-OMAD, relaxation, and quasi-harmonic phonons in supercells (8-atom unit cell): 2.0 min on 4 vCPUs (AMD EPYC).", "The learned potential PET-MAD, relaxation, and quasi-harmonic phonons in supercells (8-atom unit cell): 2.7 min on 4 vCPUs (AMD EPYC).", "The learned potential PET-OMat, relaxation, and quasi-harmonic phonons in supercells (8-atom unit cell): 2.2 min on 4 vCPUs (AMD EPYC).", "r²SCAN single point, 14 runs (8 atoms, 392 k-points): 18 to 26 s each on 4 vCPUs (Intel Xeon), summing to 4.6 min.", "r²SCAN single point, 140 runs: from 11 s (16 atoms, 192 k-points) to 2.2 min (32 atoms, 120 k-points) on 16 vCPUs, summing to 91 min.", "Together these used 25 vCPU-hours."]}}